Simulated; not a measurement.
{"formula": "Ca2RhGa3", "space_group": "P6_3/mmc", "property": "relaxed structure and formation energy", "method": {"name": "r²SCAN", "program": "dft", "known_error": "On alloys and other crystals with few anions or none in our tests, it missed measured formation enthalpies by 0.05 eV per atom and volumes by 1.5% on average. Its competing phases and elements may have used any of our builds. Put on one zero, their energies agreed within 0.13 meV per atom in nine of ten, but about one magnetic run in fifty ended in another state."}, "notes": ["A learned potential took the relaxation's first steps, and DFT finished it. No distortion of lower symmetry was looked for, except any that an order of spins or orbitals brings, so the crystal may be unstable against one.", "The hull is built from a list of measured and predicted phases of these elements, in the same method. Most of those were relaxed by a learned potential and then loosely by DFT, which in a few left the potential's cell as it was.", "In our tests the cohesive energies of 22 transition metals missed by 0.4 eV per atom on average, and a compound carries its elements' errors in proportion.", "The states at the Fermi level are averaged over about 0.1 eV.", "The formation energy is relative to fcc Ca, fcc Rh and α-Ga.", "Our list of phases has no other structure of this formula, so none was compared."], "structure": {"cell": {"a": 5.495, "c": 8.709}, "sites": [["Ca", "4f", "1/3", "2/3", 0.054], ["Rh", "2a", 0, 0, 0], ["Ga", "6h", 0.8384, 0.6768, 0.25]], "relaxed_in": "r²SCAN", "before_relaxation": {"source": "a calculated one from the Alexandria database", "space_group": "P6_3/mmc", "cell": {"a": 5.538, "c": 8.801}, "sites": [["Ca", "4f", "1/3", "2/3", 0.0539], ["Rh", "2a", 0, 0, 0], ["Ga", "6h", 0.8375, 0.675, 0.25]]}}, "values": {"formation_energy_eV_per_atom": -0.682, "energy_above_hull_meV_per_atom": 1, "cohesive_energy_eV_per_atom": 3.7, "band_gap_eV": 0.0, "states_at_fermi_level_per_eV_per_atom": 0.4, "unenhanced_sommerfeld_coefficient_mJ_per_K2_per_mol_of_atoms": 0.95, "density_g_per_cm3": 5.72, "volume_Å3_per_atom": 18.98, "magnetic_order": "none", "dimensions_of_bonding": 3, "is_polar": false, "nearest_neighbours_Å": {"Ga–Ga": 2.66, "Rh–Ga": 2.67, "Ca–Ga": 3.11}, "neighbours": {"Ca": "9 Ga (3 at 3.11 and 6 at 3.24 Å), 3 Rh at 3.21 Å and 4 Ca (3 at 3.31 and 1 at 3.41 Å)", "Rh": "6 Ga at 2.67 Å and 6 Ca at 3.21 Å [icosahedron]", "Ga": "4 Ga (2 at 2.66 and 2 at 2.83 Å), 2 Rh at 2.67 Å and 6 Ca (2 at 3.11 and 4 at 3.24 Å) [icosahedron]"}, "lowest_mixture_of_other_formulas": [{"formula": "CaGa2", "space_group": "P6_3/mmc", "share_of_atoms": 0.5, "formation_energy_eV_per_atom": -0.601, "structure_is_from": "the Materials Project"}, {"formula": "CaRhGa", "space_group": "P4/nmm", "share_of_atoms": 0.5, "formation_energy_eV_per_atom": -0.764, "structure_is_from": "Alexandria"}], "energy_above_that_mixture_meV_per_atom": 1}, "notes_on_the_results": {"notes": ["The relaxed crystal is itself among the listed phases, one from Alexandria.", "No lower state came from starting with parallel or opposed spins."]}, "run_times": {"relaxation_and_ground_state": ["The learned potential PET-MAD, first guess at the structure, which DFT may not use (12 atoms): 13 s on 4 vCPUs (AMD EPYC).", "r²SCAN single point, 7 runs (12 atoms): from 10 s (196 k-points, light settings) to 18 s (196 k-points, spin-polarised, light settings) on 4 vCPUs (AMD EPYC), summing to 98 s.", "r²SCAN single point, 3 runs (24 atoms, spin-polarised, light settings): from 16 s (98 k-points) to 18 s (96 k-points) on 16 vCPUs (AMD EPYC), summing to 51 s.", "r²SCAN relaxation (12 atoms, 245 k-points, 5 steps): 10 s on 16 vCPUs (AMD EPYC).", "r²SCAN single point with band energies (12 atoms, 245 k-points, bands at 95 k-points): 10 s on 16 vCPUs (AMD EPYC).", "Together these used 26 vCPU-minutes."]}}